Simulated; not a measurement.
{"title": "C₂H₅* + H* → C₂H₆(g), at two top atoms that face each other across a trough (Ga–C₂H₅ and Sb–H) on GaSb(110)", "sort": "recombinative desorption", "process": "epitaxy on GaSb from the vapour, or its doping, pretreatment or contamination", "equation": "C₂H₅* + H* → C₂H₆(g)", "surface": "GaSb(110): unreconstructed, and the face of cleavage rather than the usual one of growth. It is clean but for the reacting site. The site is two top atoms that face each other across a trough (Ga and Sb), of which the first bears C₂H₅ and the second H. In the equation, * marks a group on the surface.", "series": [{"series": "recombinative desorption, as the reaction changes (crystal: GaSb; face: (110); cover of the other sites: none; site: two top atoms that face each other across a trough)", "what_changes": "the reaction", "here": "C₂H₅* + H* → C₂H₆(g), at two top atoms that face each other across a trough (Ga–C₂H₅ and Sb–H)"}, {"series": "recombinative desorption, as the crystal changes (reaction: C₂H₅* + H* → C₂H₆(g); face: (110); cover of the other sites: none; site: two top atoms that face each other across a trough)", "what_changes": "the crystal", "here": "GaSb, at two top atoms that face each other across a trough (Ga–C₂H₅ and Sb–H)"}, {"series": "recombinative desorption, as the site changes (reaction: C₂H₅* + H* → C₂H₆(g); crystal: GaSb; face: (110); cover of the other sites: none)", "what_changes": "the site", "here": "at two top atoms that face each other across a trough (Ga–C₂H₅ and Sb–H)"}], "method": {"slab": "The slab has 5 atomic layers, and was built at the bulk's r²SCAN+rVV10 lattice constants. Its lowest layer is held, as is the underside's ending of H. The top's reconstruction and cover were chosen, and weren't tested against others. For this record DFT relaxed all but the 24 held atoms of the slab's 80 (Ga₃₀Sb₃₀C₂H₁₈), in a periodic cell of 12.95 by 12.21 Å at 90° (1.58 nm²) that is 27.5 Å high.", "dft": "Plane-wave PAW DFT in our DFT code, with a cutoff of 510 eV (around which the plane waves fade out), a 2×2 mesh of k-points shifted from Γ by 0.5 and 0.5 of a step, Gaussian smearing of 0.02 eV and a dipole correction. Each gas is one molecule in a box, at the same cutoff. Structures were converged on r²SCAN+rVV10's own forces, to 0.03 eV/Å unless a doubt says otherwise, by our optimiser, in which a learned potential only chooses the next point. Each energy is then a single point with a search for lower electronic states, magnetic ones included. The values in HSE06-D3(BJ), rev-vdW-DF2, RPBE and ωB97M-V are such single points on r²SCAN+rVV10's structures, and not those methods' own minima or saddles. RPBE has no dispersion term, so can put a state that dispersion binds, as it does a large adsorbed molecule, far too high.", "search": "Paths were searched with the potential PET-MAD (PET-MAD-S 1.6, learned from r²SCAN without spin), with D3(BJ) added. From 1 choice of reacting atoms it relaxed 107 poses with the bonds half made, tried to climb from 13 of them to saddles, and drove the bonds from 10 other starts, and found 10 paths, repeats included. One of the lowest paths was then tried in DFT. Each saddle has a negative curvature in DFT, and was followed down on both sides. A lower path, or another reaction altogether, may exist.", "zero_point_terms": "They are harmonic, from the vibrations of 16 atoms at and around the reacting bonds, with all the others held. Each is for r²SCAN+rVV10's own states, and needn't suit a method whose value is between others.", "warnings": "The optimiser's points go through the program's interface for dynamics, which can warn of a trajectory's energy whenever the search jumps to an unrelated structure. A real change of electronic state at a given structure shows against its single point, and is then listed as a doubt."}, "known_errors": ["This sort of step missed our check against measurements. Against 6 measured barriers to the desorption of H₂ from Si, Ge and diamond, and of HCl and HBr from Ge, with zero-point terms added and the lowest of our mechanisms for each, r²SCAN+rVV10 was off by 0.33 eV on average (15% of their mean size), and too high in 4. On the same structures the error was 0.34 eV (15%) in HSE06-D3(BJ), 0.43 eV (19%) in rev-vdW-DF2, 0.49 eV (21%) in RPBE. Of 8 differences over 0.3 eV between those cases, r²SCAN+rVV10 had the right sign in 8, and was off by 0.63 eV (39%) on average. Most of the references rest on desorption peaks with an assumed prefactor, and are uncertain by about 15%. The largest misses, on diamond, are each for one mechanism. ", "In 94 random steps of this kind, a second search with two to four times the tries found a path more than 0.1 eV lower, or one with no barrier, in 6, where barriers averaged 1.0 eV. Six slower ones hadn't ended, and neither search can find a mechanism that wasn't among its routes.", "On our structures, mostly of non-metals, VASP's single points repeated 133 of r²SCAN+rVV10's barriers to 0.008 eV on average (1% of their mean size), and 159 reaction energies to 0.012 eV (1%). A finer k-mesh moved such values by under 0.01 eV on average (under 1%), and by 0.17 eV at most.", "Energies are electronic ones, extrapolated to no smearing, with no zero-point, thermal or entropy terms and no spin–orbit coupling. They hold for this slab and coverage, and the slab's size wasn't varied for this case."], "reacting_bonds": {"site_and_mechanism": "the two groups join and leave", "bonds_to_form": ["C74–H73"], "bonds_to_break": ["Ga8–C74", "Sb10–H73"]}, "outcome": "One saddle was found on the path.", "values": [{"quantity": "barrier", "definition": "The energy of the saddle less that of the surface before the step.", "eV": {"r²SCAN+rVV10": 0.98, "HSE06-D3(BJ)": 1.05, "rev-vdW-DF2": 0.93, "RPBE": 1.04, "ωB97M-V": 1.36}, "agreement": "The slab's 4 methods with dispersion span 0.43 eV, or 44% of r²SCAN+rVV10's value.", "zero_point_term_to_add_eV": {"r²SCAN+rVV10": -0.06}}, {"quantity": "reverse barrier", "definition": "The energy of the saddle less that of the path's end.", "eV": {"r²SCAN+rVV10": 1.94, "HSE06-D3(BJ)": 2.02, "rev-vdW-DF2": 1.91, "RPBE": 2.14, "ωB97M-V": 2.34}, "agreement": "The slab's 4 methods with dispersion span 0.43 eV, or 22% of r²SCAN+rVV10's value.", "zero_point_term_to_add_eV": {"r²SCAN+rVV10": -0.17}}, {"quantity": "reaction energy", "definition": "The energy of the products apart less that of the surface before the step. It's negative where the step releases energy. The surface after is the lowest of 2 relaxed forms.", "eV": {"r²SCAN+rVV10": -0.71, "HSE06-D3(BJ)": -0.65, "rev-vdW-DF2": -0.78, "RPBE": -1.27, "ωB97M-V": -0.68}, "agreement": "The slab's 4 methods with dispersion agree on the sign, and span 0.13 eV, or 18% of r²SCAN+rVV10's value. RPBE, without dispersion, has the same sign as r²SCAN+rVV10.", "zero_point_term_to_add_eV": {"r²SCAN+rVV10": 0.1}}, {"quantity": "reaction energy before anything leaves", "definition": "The energy of the path's end less that of the surface before the step.", "eV": {"r²SCAN+rVV10": -0.96, "HSE06-D3(BJ)": -0.97, "rev-vdW-DF2": -0.98, "RPBE": -1.1, "ωB97M-V": -0.99}, "agreement": "The slab's 4 methods with dispersion agree on the sign, and span 0.03 eV, or 3% of r²SCAN+rVV10's value. RPBE, without dispersion, has the same sign as r²SCAN+rVV10.", "zero_point_term_to_add_eV": {"r²SCAN+rVV10": 0.12}}, {"quantity": "desorption energy of what leaves", "definition": "The energy of the products apart less that of the path's end. It includes the surface's relaxation afterwards, and no barrier to it was searched for.", "eV": {"r²SCAN+rVV10": 0.25, "HSE06-D3(BJ)": 0.32, "rev-vdW-DF2": 0.2, "RPBE": -0.17, "ωB97M-V": 0.31}, "agreement": "The slab's 4 methods with dispersion agree on the sign, and span 0.12 eV, or 48% of r²SCAN+rVV10's value. RPBE, without dispersion, has the opposite sign to r²SCAN+rVV10.", "zero_point_term_to_add_eV": {"r²SCAN+rVV10": -0.02}}], "rate_constants": {"about": "log₁₀ of rates in s⁻¹ over one saddle at one site, by harmonic transition-state theory. Each takes its method's energies, and r²SCAN+rVV10's quantum vibrations of the atoms that the zero-point terms cover, with those under 50 cm⁻¹ raised to that. The spread is that of the methods with dispersion. It isn't the whole error, since tunnelling, other paths, anharmonic motion and the other atoms' entropy are left out. None is given where a barrier is too low for the theory, or from a molecule that the method binds by under 3kT. They haven't been checked against measurements, and aren't rates of growth or etching.", "tables": [{"of": "From the surface before the step over the saddle.", "rates": [{"celsius": 400, "log10_per_second": {"r²SCAN+rVV10": 5.5, "HSE06-D3(BJ)": 5.0, "rev-vdW-DF2": 5.9, "RPBE": 5.1, "ωB97M-V": 2.7}, "spread_in_decades": 3.2}, {"celsius": 550, "log10_per_second": {"r²SCAN+rVV10": 6.8, "HSE06-D3(BJ)": 6.4, "rev-vdW-DF2": 7.1, "RPBE": 6.5, "ωB97M-V": 4.5}, "spread_in_decades": 2.6}, {"celsius": 700, "log10_per_second": {"r²SCAN+rVV10": 7.7, "HSE06-D3(BJ)": 7.4, "rev-vdW-DF2": 8.0, "RPBE": 7.4, "ωB97M-V": 5.8}, "spread_in_decades": 2.2}]}, {"of": "Backwards from the path's end over the saddle. The molecule can desorb instead, so this doesn't rank gases by how readily they react.", "rates": [{"celsius": 400, "log10_per_second": {"r²SCAN+rVV10": -1.9, "HSE06-D3(BJ)": -2.5, "rev-vdW-DF2": -1.7, "RPBE": null, "ωB97M-V": -4.9}, "spread_in_decades": 3.2}, {"celsius": 550, "log10_per_second": {"r²SCAN+rVV10": 0.5, "HSE06-D3(BJ)": 0.1, "rev-vdW-DF2": null, "RPBE": null, "ωB97M-V": -1.9}}, {"celsius": 700, "log10_per_second": {"r²SCAN+rVV10": null, "HSE06-D3(BJ)": 1.9, "rev-vdW-DF2": null, "RPBE": null, "ωB97M-V": 0.2}}]}]}, "states": {"about": "All of these are r²SCAN+rVV10's, unless a key names another method. An atom's number is its place in the cell, and a bonded neighbour is any atom within about 1.3 times the sum of the covalent radii, which at a saddle can be a mere contact. Energies count from the surface before the step, with any arriving gas far away. An imaginary wavenumber is from DFT's curvature along a direction that the optimiser's model gave, so its size is a lower limit. A slab's gap and edges are those of the whole thin slab at its k-points, surface states and underside included, so they aren't the material's own. Those points omit Γ, so they can overstate even the slab's gap, and serve only to compare states. Where a molecule has no bound empty level, its LUMO is a state of its box. The dipole is the whole cell's, and is positive where its positive end is on top.", "in_order": [{"state": "the surface before the step", "is": "a minimum", "energy_eV": 0.0, "lengths_Å": {"C74–H73": 3.38, "Ga8–C74": 1.99, "Sb10–H73": 1.7}, "bonded_neighbours_Å": {"Ga8": "C74 1.99, Sb20 2.68, Sb5 2.69, Sb4 2.69", "Sb10": "H73 1.70, Ga1 2.66, Ga2 2.66, Ga22 2.70", "H73": "Sb10 1.70", "C74": "H79 1.09, H80 1.10, C75 1.52, Ga8 1.99"}, "bader_charges_e": {"Ga8": 0.64, "Sb10": -0.01, "H73": -0.27, "C74": -0.33}, "gap_eV": {"r²SCAN+rVV10": 1.29, "HSE06-D3(BJ)": 1.64}, "band_edges_from_the_vacuum_eV": {"r²SCAN+rVV10": {"highest_filled": -4.97, "lowest_empty": -3.68}, "HSE06-D3(BJ)": {"highest_filled": -5.12, "lowest_empty": -3.48}}, "dipole_e_Å": 0.07}, {"state": "the path's start", "is": "a minimum", "energy_eV": 0.0, "lengths_Å": {"C74–H73": 3.27, "Ga8–C74": 2.0, "Sb10–H73": 1.7}}, {"state": "the saddle", "is": "a saddle", "energy_eV": 0.98, "lengths_Å": {"C74–H73": 1.58, "Ga8–C74": 2.19, "Sb10–H73": 1.95}, "angles_deg": {"Ga8–C74–H73": 135, "Sb10–H73–C74": 159}, "imaginary_wavenumber_per_cm": 1135, "bonded_neighbours_Å": {"Ga8": "C74 2.19, Sb20 2.67, Sb4 2.68, Sb5 2.69", "Sb10": "H73 1.95, Ga2 2.63, Ga1 2.67, Ga22 2.70", "H73": "Sb10 1.95", "C74": "H79 1.09, H80 1.09, C75 1.51, Ga8 2.19"}, "bader_charges_e": {"Ga8": 0.53, "Sb10": -0.26, "H73": 0.03, "C74": -0.39}, "gap_eV": {"r²SCAN+rVV10": 1.3, "HSE06-D3(BJ)": 1.65}, "dipole_e_Å": 0.19}, {"state": "the path's end", "is": "a minimum", "energy_eV": -0.96, "lengths_Å": {"C74–H73": 1.09, "Ga8–C74": 3.23, "Sb10–H73": 3.8}, "bonded_neighbours_Å": {"Ga8": "Sb20 2.62, Sb4 2.63, Sb5 2.63", "Sb10": "Ga1 2.62, Ga2 2.63, Ga22 2.67", "H73": "C74 1.09", "C74": "H73 1.09, H80 1.10, H79 1.10, C75 1.52"}, "bader_charges_e": {"Ga8": 0.36, "Sb10": -0.29, "H73": 0.0, "C74": 0.02}, "gap_eV": {"r²SCAN+rVV10": 1.36, "HSE06-D3(BJ)": 1.7}, "dipole_e_Å": 0.12}, {"state": "the surface after the step", "is": "a minimum", "bonded_neighbours_Å": {"Ga8": "Sb20 2.61, Sb5 2.63, Sb4 2.63", "Sb10": "Ga1 2.63, Ga2 2.63, Ga22 2.67"}, "bader_charges_e": {"Ga8": 0.33, "Sb10": -0.29}, "gap_eV": {"r²SCAN+rVV10": 1.35, "HSE06-D3(BJ)": 1.69}, "band_edges_from_the_vacuum_eV": {"r²SCAN+rVV10": {"highest_filled": -5.06, "lowest_empty": -3.72}, "HSE06-D3(BJ)": {"highest_filled": -5.2, "lowest_empty": -3.51}}, "dipole_e_Å": 0.03}, {"state": "the leaving gas", "is": "a molecule of C₂H₆", "lengths_Å": {"C74–H73": 1.09}, "bonded_neighbours_Å": {"H73": "C74 1.09", "C74": "H73 1.09, H79 1.09, H80 1.09, C75 1.52"}, "bader_charges_e": {"H73": -0.02, "C74": 0.06}, "homo_lumo_gap_eV": {"r²SCAN+rVV10": 8.37, "HSE06-D3(BJ)": 8.78}}]}, "structures": {"about": "Positions in Å of the reacting groups and the atoms that hold them, with the vacuum along +z. The slab is periodic in its plane, so two bonded atoms may be printed a cell apart. The minima and saddles are r²SCAN+rVV10's.", "the path's start": "Ga1 -0.24 11.82 15.50; Ga2 4.57 11.83 15.52; Sb4 2.20 4.23 16.32; Sb5 6.43 4.27 16.31; Ga8 4.30 5.91 16.15; Sb10 2.17 10.72 15.82; Sb20 4.34 7.43 13.95; Ga22 2.22 8.97 13.76; H73 2.16 9.69 17.17; C74 4.15 7.15 17.71; C75 4.36 6.46 19.06; H76 4.21 7.15 19.89; H77 3.66 5.62 19.19; H78 5.37 6.05 19.14; H79 4.86 7.96 17.58; H80 3.15 7.59 17.65", "the saddle": "Ga1 -0.10 11.70 15.54; Ga2 4.46 11.75 15.50; Sb4 2.15 4.21 16.29; Sb5 6.40 4.37 16.37; Ga8 4.22 5.89 15.96; Sb10 2.22 10.52 16.10; Sb20 4.32 7.47 13.82; Ga22 2.21 9.06 13.82; H73 2.87 8.93 17.03; C74 3.60 7.55 17.25; C75 3.56 7.28 18.73; H76 3.11 8.10 19.30; H77 2.97 6.38 18.95; H78 4.56 7.12 19.12; H79 4.39 8.18 16.85; H80 2.69 7.41 16.67", "the path's end": "Ga1 0.00 11.68 15.52; Ga2 4.32 11.68 15.53; Sb4 2.16 4.26 16.28; Sb5 6.48 4.26 16.28; Ga8 4.32 5.58 15.55; Sb10 2.16 10.39 16.28; Sb20 4.32 7.56 13.85; Ga22 2.16 9.11 13.94; H73 4.33 8.37 18.65; C74 4.31 7.36 18.25; C75 4.36 6.30 19.34; H76 3.51 6.39 20.01; H77 4.35 5.29 18.92; H78 5.27 6.39 19.93; H79 5.18 7.28 17.58; H80 3.40 7.28 17.65"}, "run_times": ["relaxations with the learned potential PET-MAD and D3(BJ) (80 atoms): 31 s on 8 vCPUs (AMD EPYC).", "search for the step's paths with the learned potential PET-MAD and D3(BJ) (80 atoms): 937 s on 16 vCPUs (AMD EPYC).", "r²SCAN+rVV10 relaxation in our DFT code, with the learned potential PET-MAD choosing the steps, 3 runs (72 to 80 atoms): 55 to 323 s each on 16 vCPUs (AMD EPYC, Intel Xeon).", "r²SCAN+rVV10 single point in our DFT code, with a search for lower electronic states, 7 runs (72 to 80 atoms): 149 to 703 s each on 16 vCPUs (AMD EPYC, Intel Xeon).", "r²SCAN+rVV10 search for saddles and their ends in our DFT code, with the learned potential PET-MAD choosing the steps (80 atoms): 676 s on 16 vCPUs (AMD EPYC).", "r²SCAN+rVV10 relaxation of a molecule in our DFT code, with the learned potential PET-MAD choosing the steps (8 atoms): 61 s on 8 vCPUs (Intel Xeon).", "r²SCAN+rVV10 single point of a molecule in our DFT code, with a search for lower electronic states (8 atoms): 22 s on 8 vCPUs (AMD EPYC 9755).", "rev-vdW-DF2 single point of a molecule in our DFT code, with a search for lower electronic states (8 atoms): 15 s on 8 vCPUs (AMD EPYC 9755).", "RPBE single point of a molecule in our DFT code, with a search for lower electronic states (8 atoms): 11 s on 8 vCPUs (AMD EPYC 9755).", "HSE06-D3(BJ) single point of a molecule in our DFT code, with a search for lower electronic states (8 atoms): 14 s on 8 vCPUs (AMD EPYC 9755).", "ωB97M-V single point of a molecule in our DFT code, with a search for lower electronic states (8 atoms): 58 s on 8 vCPUs (AMD EPYC 9755).", "rev-vdW-DF2 single point in our DFT code, with a search for lower electronic states (80 atoms): 234 s on 16 vCPUs (Intel Xeon).", "RPBE single point in our DFT code, with a search for lower electronic states (80 atoms): 168 s on 16 vCPUs (Intel Xeon).", "HSE06-D3(BJ) single point in our DFT code, with a search for lower electronic states (80 atoms): 26 s on one H100.", "ωB97M-V single point in our DFT code, with a search for lower electronic states (80 atoms): 86 s on one H100.", "rev-vdW-DF2 single points on 3 structures in our DFT code, with a search for lower electronic states (80 atoms): 462 s on 16 vCPUs (AMD EPYC 9755).", "RPBE single points on 3 structures in our DFT code, with a search for lower electronic states (80 atoms): 364 s on 16 vCPUs (AMD EPYC).", "HSE06-D3(BJ) single points on 3 structures in our DFT code, with a search for lower electronic states (80 atoms): 79 s on one H100.", "ωB97M-V single points on 3 structures in our DFT code, with a search for lower electronic states (80 atoms): 242 s on one H100.", "r²SCAN+rVV10 force constants by finite differences in our DFT code, 4 runs (72 to 80 atoms): 2,610 to 4,998 s each on 16 vCPUs (Intel Xeon, Intel Xeon 6975P-C).", "r²SCAN+rVV10 force constants by finite differences in our DFT code (8 atoms): 143 s on 8 vCPUs (AMD EPYC 9755)."]}